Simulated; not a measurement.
{"formula": "Y2TaNbSi2", "space_group": "P-4m2", "property": "phonon-limited electrical resistivity", "method": {"name": "Harmonic phonons and their coupling to each spin's electrons by linear response in PBEsol, without spin–orbit coupling, and then the Boltzmann equation with the spins held in the ground state's order, whose result our own script scales to the converged plasma energies", "program": "dft", "known_error": "It leaves out magnons and disorder of the spins, and in our tests it gave 0.24 to 0.79 times the measured resistivities of seven magnets that are ordered at 300 K, and Fe's current a polarisation of 21%, against 77% measured in a film (arXiv:2412.20531)."}, "notes": ["Ta and Nb are ordered here on sites with like surroundings, over which a real sample may mix them at random. The resistivity is the ordered model's. Scattering by disorder is left out, and can far outweigh the phonons', so the disordered alloy's may be many times higher.", "The mesh of phonons stands for a supercell 11 Å wide.", "The resistivity that is given without an axis is the inverse of the conductivity's mean over directions, any mean free path is a mean too, and each plasma energy a root mean square.", "Magnons and disorder of the spins are left out. They add to the resistivity and mix the two spins' currents, the more so the nearer the ordering temperature is, which isn't calculated here. Spin–orbit coupling, which mixes the spins, is left out too, and may matter with Ta.", "A magnet's phonons are interpolated plainly, with no correction from the mesh for the Fermi surface, which can put λ a fifth or more off.", "These numbers are for spins that are held in order, which can itself make directions differ. If the real crystal orders only below 300 K, or not at all, then at 300 K its current isn't polarised, and any disordered moments may scatter more than the phonons do.", "It's in PBEsol since we don't run r²SCAN's linear response on magnets.", "The remaining notes are on the crystal's structure and ground state.", "r²SCAN can give a metal moments that are too large, or that the real one lacks, and can choose the wrong order."], "caution": "Some of these results are doubtful; see the notes after them.", "values": {"resistivity_300K_microohm_cm": 35, "resistivity_by_axis_300K_microohm_cm": {"a": 31, "c": 45}, "current_weighted_mean_free_path_300K_nm": 5.7, "currents_spin_polarisation_towards_the_majority_percent": 12, "largest_size_of_that_polarisation_along_any_direction_percent": 26, "carriers_by_spin": {"majority": {"plasma_energy_eV": 2.6, "states_at_fermi_level_per_eV_per_atom": 0.33, "electron_phonon_coupling_lambda": 0.35, "transport_electron_phonon_coupling": 0.38}, "minority": {"plasma_energy_eV": 2.1, "states_at_fermi_level_per_eV_per_atom": 0.32, "electron_phonon_coupling_lambda": 0.32, "transport_electron_phonon_coupling": 0.31}}}, "structure": {"cell": {"a": 3.992, "c": 7.827}, "sites": [["Y", "2g", 0, 0.5, 0.353], ["Ta", "1a", 0, 0, 0], ["Nb", "1b", 0.5, 0.5, 0], ["Si", "2g", 0, 0.5, 0.7647]], "relaxed_in": "r²SCAN", "starting_structure": "a calculated one from the Open Quantum Materials Database"}, "ground_state": {"method": "r²SCAN", "program": "dft", "energy_above_hull_meV_per_atom": 0, "magnetic_order": "ferromagnetic"}, "notes_on_the_results": {"notes": ["The values aren't for the structure given, but for the one to which it relaxes again in PBEsol, where its volume is 3.0% smaller. The moments within its atoms' spheres are 26% below the ground state's, and its net moment is 1.03 μB per formula unit, against the ground state's 1.32.", "The current is shared between the spins by Ziman's formula, as if only phonons scattered, and no collision flipped a spin. Its polarisation is then +12% in the mean over directions, and runs from +7% to +26% with the direction.", "Any mean free path isn't scaled to the converged plasma energies, and its convergence wasn't checked. With an eighth of the points on the mesh for the Fermi surface, the resistivity differs by up to 3%. For any spin that carries much of the current, the full mesh's density of states is within 3% of the converged one. The phonons' own mesh wasn't refined. At q = (0, 0, 0.5), q = (0.5, 0, 0.5) and q = (0.5, 0.5, 0.5) in the reciprocal axes of the cell that is given, where a distortion would double the primitive cell, the phonons are merely interpolated, so an instability there could be missed."]}, "run_times": {"this_property": ["PBEsol single point, 2 runs (6 atoms, spin-polarised): 8 s (64 k-points) and 41 s (810 k-points) on 4 vCPUs (Intel Xeon).", "PBEsol relaxation (6 atoms, 294 k-points, spin-polarised, 6 steps): 43 s on 4 vCPUs (Intel Xeon).", "PBEsol DFPT electron–phonon coupling with its ground state and Boltzmann resistivity (6 atoms, 216 k-points, 8-point q-mesh, 4,096-point fine k- and q-mesh, spin-polarised): 7.3 min on 16 vCPUs (Intel Xeon).", "Together these used 2.0 vCPU-hours."]}}